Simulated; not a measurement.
{"material": "amorphous SiO₂/largely crystalline HfO₂ with an oxide layer of 50% Ce and 50% Ga", "family": "dipole layers between amorphous silica and largely crystalline hafnia", "design": {"dopant": "Ce", "codopant": "Ga", "share": 50}, "added_cations_1e14_per_cm2": {"Ce": 3.63, "Ga": 3.63}, "method": "Learned potentials made this structure. NEP89 quenched the two films, and PET-MAD relaxed them, and then, with every mass set to 25 u, melted the middle of the stack at 5000 K, held it at 3200 K for 4.5 ps, cooled it to 1400 K in 9 ps and then to 100 K, and relaxed it. r²SCAN at 500 eV (PAW, Γ point, dipole correction) then relaxed it for up to 12 steps, towards 0.12 eV/Å. Atoms tagged 0 stayed where the potentials put them, and those tagged 2 moved as one body. The undoped stacks' and crystalline oxides' values were calculated beforehand in the DFT code, with the same PAW files. A threshold shift is the vacuum step of a blank, which is the same stack with a layer of HfO₂, less this stack's.", "check_against_measurements": "This method missed its check: for six elements, differences between mean shifts were 0.32 V off, where 0.25 was allowed and predicting no change gives 0.44. That supports a large change's direction, and not its size. The other quantities are unchecked. No measured shift was compared for Ce. No measured shift was compared for Ga.", "limits": "There is no silicon channel, gate metal or fixed charge, and the layer was put at the interface by hand. The potentials have no explicit long-range electrostatics. PET-MAD's energies favour large dipoles more than r²SCAN's do, so it probably exaggerates differences between layers. The slab's free faces can set its gap. The melt's height is fixed by an assumed volume for each oxide, which the added thickness mostly repeats.", "note": "This is one small glass. Its step scatters from glass to glass by 0.6 to 1.2 V, depending on the layer, so only the mean of many is a prediction. A state's shares are as the DFT code divides it among the atoms, and another division would give other shares.", "zero_of_the_shifts": "The blank only adds HfO₂ to HfO₂, which should shift nothing, yet its vacuum step lies 0.26 ± 0.05 V from that of the stack with no layer, for an unknown cause. So the zero of these shifts is unsure by about that much, and those from the blank were mostly more negative than the measured ones. This layer's mean shift is negative from the blank and positive from the stack with no layer, so the calculation doesn't show which way it moves a threshold.", "threshold_shift_of_all_cells_V": {"mean": -0.253, "standard_error": 0.059, "cells": 126, "mean_from_the_stack_with_no_layer": 0.024}, "r2SCAN": {"vacuum_step_hafnia_less_silica_eV": -1.696, "slab_gap_eV": 1.545, "highest_filled_state_shares": {"Si": 0.01, "O": 0.94, "Hf": 0.02, "Ga": 0.0, "Ce": 0.03}, "lowest_empty_state_shares": {"Si": 0.0, "O": 0.04, "Hf": 0.0, "Ga": 0.0, "Ce": 0.96}, "threshold_shift_V": 0.069, "largest_force_left_eV_per_angstrom": 0.081, "dopants": {"Ce": {"effective_coordination_number": 5.29, "oxygen_bond_angstrom": 2.251, "share_of_its_oxygens_on_Si": 0.6, "share_of_its_oxygens_on_Hf": 0.45}, "Ga": {"effective_coordination_number": 4.25, "oxygen_bond_angstrom": 1.888, "share_of_its_oxygens_on_Si": 0.27, "share_of_its_oxygens_on_Hf": 0.73}}, "Si_O_Si_bridges": 40, "oxygens_on_one_Si": 16, "O_O_bonds": 0}, "structure_from_the_learned_potentials": {"cell_angstrom": [10.5, 10.5, 29.0], "elements": "Si Si O O Si O O Si O Si Si Si O O O O Si Si O O O O Si O O O O O Si O Si O O O O O Si O Si O Si O O O O O O O O O Si O Si Si Si Si O Si O O O O O Si Si O O O O O O Si O O O O O O Hf O O O O O Hf O O Hf O Hf O O Hf O O O Hf Hf O Hf Hf O O Hf O O O O Hf Hf O Hf Hf Hf O O O O Hf O O O O O O O Hf O Hf Hf O O Hf O O O O Hf Hf Hf O Hf O O O O O Ga Ce Ce Ga O O Ga Ce O O O O O O O Ce O O Ga", "tags": "1001111011100101110100101010010110101001110001111110100011100001001110101122122121122222211111211212222112122221212111122211111121222121212111221111111111111111111111", "positions_angstrom": [[3.701, 4.587, 14.18], [10.06, 7.42, 6.276], [2.42, 7.739, 7.415], [3.834, 7.843, 9.614], [6.366, 0.478, 14.961], [0.458, 3.51, 9.32], [7.445, 4.404, 10.649], [6.4, 3.985, 6.823], [5.801, 9.34, 10.062], [1.666, 2.099, 14.28], [9.902, 4.096, 13.42], [7.18, 6.887, 5.97], [9.618, 8.591, 7.328], [2.922, 5.813, 15.018], [2.889, 2.609, 8.339], [1.486, 0.368, 10.551], [0.786, 4.432, 10.608], [7.548, 5.428, 9.378], [6.654, 5.325, 5.88], [0.879, 6.02, 10.199], [2.307, 5.9, 5.619], [6.117, 7.909, 5.24], [3.718, 4.06, 11.396], [0.992, 3.598, 6.813], [4.27, 4.436, 9.914], [8.722, 7.001, 5.41], [0.587, 8.706, 9.396], [6.251, 1.048, 8.387], [8.091, 9.01, 7.693], [2.151, 3.776, 11.183], [3.432, 8.661, 8.265], [1.78, 1.184, 15.592], [1.97, 1.312, 12.92], [0.709, 1.144, 8.26], [7.097, 1.08, 10.858], [4.889, 4.062, 7.392], [10.292, 7.245, 9.99], [2.571, 5.163, 8.093], [4.986, 8.916, 5.864], [4.707, 2.929, 11.957], [1.287, 10.273, 9.065], [1.236, 7.316, 13.416], [0.806, 8.001, 5.372], [0.138, 6.085, 7.037], [6.625, 2.439, 6.242], [0.117, 2.739, 14.108], [9.844, 7.683, 11.474], [7.504, 4.196, 16.386], [10.244, 4.247, 11.848], [8.953, 6.398, 9.386], [5.378, 7.758, 10.218], [2.778, 10.134, 8.258], [1.708, 10.459, 12.099], [1.266, 2.675, 8.148], [3.678, 4.028, 8.459], [6.469, 0.862, 6.762], [6.319, 6.558, 9.582], [10.431, 8.187, 12.896], [7.014, 1.636, 14.019], [7.447, 4.266, 8.022], [7.717, 10.283, 6.706], [4.834, 8.659, 7.471], [3.55, 8.438, 5.178], [6.77, 0.076, 9.652], [1.484, 5.181, 6.868], [7.299, 7.582, 7.456], [2.977, 9.472, 12.202], [8.067, 9.678, 9.156], [0.393, 9.742, 12.72], [5.354, 0.035, 5.837], [5.21, 7.456, 11.792], [2.321, 7.546, 5.8], [3.109, 8.505, 15.264], [10.35, 0.996, 19.354], [3.72, 4.415, 23.771], [6.165, 7.909, 23.819], [2.153, 2.715, 18.171], [6.485, 6.157, 22.007], [7.602, 0.91, 22.286], [8.068, 9.606, 18.104], [3.764, 6.154, 21.81], [7.276, 9.678, 14.835], [5.12, 8.67, 17.028], [9.019, 9.657, 21.81], [7.602, 4.408, 22.293], [8.973, 7.91, 23.767], [3.719, 0.91, 23.762], [2.353, 7.906, 22.288], [6.16, 0.905, 23.812], [8.905, 8.943, 15.725], [2.902, 0.91, 20.175], [4.771, 0.322, 14.895], [9.471, 9.516, 19.572], [10.295, 7.453, 19.264], [8.966, 0.912, 23.763], [5.564, 9.984, 19.263], [4.126, 7.03, 16.352], [10.267, 6.157, 23.396], [2.553, 8.006, 20.23], [2.354, 4.409, 22.293], [5.018, 9.655, 23.39], [6.484, 2.66, 22.004], [1.239, 9.658, 22.008], [6.516, 4.294, 18.31], [2.773, 6.987, 17.911], [6.164, 4.404, 23.822], [10.327, 2.686, 17.17], [9.012, 2.663, 21.81], [5.016, 6.156, 23.398], [2.35, 0.909, 22.291], [3.763, 2.665, 21.812], [9.013, 6.029, 19.772], [7.605, 7.907, 22.292], [3.571, 2.836, 19.608], [1.234, 6.157, 22.001], [9.704, 0.366, 16.207], [10.184, 5.305, 14.412], [7.704, 7.503, 16.462], [9.22, 2.608, 19.717], [8.971, 4.415, 23.768], [3.766, 9.655, 21.806], [1.233, 2.658, 22.001], [10.233, 4.38, 19.353], [5.1, 7.496, 19.499], [2.472, 4.492, 20.192], [0.802, 5.629, 17.002], [0.969, 0.85, 17.437], [7.946, 7.984, 20.142], [10.266, 9.657, 23.397], [3.604, 6.246, 19.702], [0.915, 7.905, 23.818], [0.909, 0.909, 23.82], [5.015, 2.658, 23.397], [4.827, 4.618, 19.387], [0.914, 4.405, 23.818], [7.745, 4.254, 20.182], [3.722, 7.908, 23.761], [3.654, 9.618, 19.578], [10.264, 2.658, 23.395], [6.663, 7.99, 18.305], [0.276, 7.898, 16.087], [6.712, 0.878, 18.491], [6.489, 9.656, 21.999], [9.012, 6.16, 21.81], [2.968, 10.37, 17.716], [7.901, 2.605, 18.219], [5.473, 5.72, 17.037], [0.947, 7.559, 17.785], [8.644, 2.338, 15.814], [6.926, 5.777, 15.09], [0.891, 4.066, 17.862], [6.762, 1.072, 16.471], [9.242, 8.102, 13.965], [3.846, 9.939, 16.158], [6.846, 2.838, 12.041], [5.332, 7.062, 14.626], [7.494, 6.08, 18.528], [5.316, 2.326, 18.65], [2.701, 3.339, 14.35], [5.244, 4.35, 14.529], [0.557, 9.465, 18.226], [8.303, 3.848, 13.619], [3.623, 7.742, 13.148], [7.896, 0.903, 20.174], [3.657, 5.198, 12.616], [0.929, 6.392, 15.152]]}, "structure_after_r2SCAN": {"cell_angstrom": [10.5, 10.5, 29.0], "elements": "Si Si O O Si O O Si O Si Si Si O O O O Si Si O O O O Si O O O O O Si O Si O O O O O Si O Si O Si O O O O O O O O O Si O Si Si Si Si O Si O O O O O Si Si O O O O O O Si O O O O O O Hf O O O O O Hf O O Hf O Hf O O Hf O O O Hf Hf O Hf Hf O O Hf O O O O Hf Hf O Hf Hf Hf O O O O Hf O O O O O O O Hf O Hf Hf O O Hf O O O O Hf Hf Hf O Hf O O O O O Ga Ce Ce Ga O O Ga Ce O O O O O O O Ce O O Ga", "tags": "1001111011100101110100101010010110101001110001111110100011100001001110101122122121122222211111211212222112122221212111122211111121222121212111221111111111111111111111", "positions_angstrom": [[3.818, 4.706, 14.117], [10.06, 7.42, 6.276], [2.42, 7.739, 7.415], [3.844, 7.844, 9.615], [6.487, 0.619, 14.908], [0.469, 3.52, 9.322], [7.5, 4.481, 10.645], [6.4, 3.985, 6.823], [5.808, 9.355, 10.024], [1.788, 2.218, 14.209], [9.994, 4.208, 13.376], [7.18, 6.887, 5.97], [9.618, 8.591, 7.328], [3.066, 5.944, 14.951], [2.889, 2.609, 8.339], [1.531, 0.412, 10.523], [0.824, 4.494, 10.561], [7.572, 5.465, 9.343], [6.654, 5.325, 5.88], [0.903, 6.071, 10.128], [2.307, 5.9, 5.619], [6.117, 7.909, 5.24], [3.759, 4.112, 11.366], [0.992, 3.598, 6.813], [4.311, 4.46, 9.886], [8.722, 7.001, 5.41], [0.594, 8.745, 9.367], [6.251, 1.048, 8.387], [8.091, 9.01, 7.693], [2.189, 3.86, 11.157], [3.432, 8.661, 8.265], [1.931, 1.289, 15.508], [2.053, 1.421, 12.85], [0.709, 1.144, 8.26], [7.111, 1.095, 10.852], [4.889, 4.062, 7.392], [10.312, 7.295, 9.956], [2.571, 5.163, 8.093], [4.986, 8.916, 5.864], [4.738, 2.981, 11.94], [1.299, 10.291, 9.056], [1.32, 7.401, 13.351], [0.806, 8.001, 5.372], [0.138, 6.085, 7.037], [6.625, 2.439, 6.242], [0.243, 2.863, 14.056], [9.897, 7.733, 11.452], [7.643, 4.345, 16.294], [10.284, 4.342, 11.802], [8.963, 6.456, 9.362], [5.405, 7.771, 10.172], [2.778, 10.134, 8.258], [1.792, 10.544, 12.066], [1.266, 2.675, 8.148], [3.678, 4.028, 8.459], [6.469, 0.862, 6.762], [6.32, 6.561, 9.525], [10.507, 8.266, 12.851], [7.108, 1.769, 13.941], [7.447, 4.266, 8.022], [7.717, 10.283, 6.706], [4.834, 8.659, 7.471], [3.55, 8.438, 5.178], [6.786, 0.088, 9.644], [1.484, 5.181, 6.868], [7.299, 7.582, 7.456], [3.071, 9.573, 12.179], [8.084, 9.69, 9.152], [0.478, 9.82, 12.69], [5.354, 0.035, 5.837], [5.298, 7.482, 11.751], [2.321, 7.546, 5.8], [3.22, 8.632, 15.197], [10.5, 1.175, 19.265], [3.904, 4.609, 23.684], [6.349, 8.103, 23.732], [2.32, 2.889, 18.077], [6.669, 6.351, 21.919], [7.786, 1.104, 22.199], [8.239, 9.778, 17.987], [3.948, 6.348, 21.723], [7.429, 9.845, 14.776], [5.264, 8.824, 16.927], [9.203, 9.851, 21.722], [7.787, 4.602, 22.205], [9.157, 8.104, 23.68], [3.903, 1.104, 23.674], [2.538, 8.1, 22.201], [6.344, 1.099, 23.724], [9.05, 9.102, 15.672], [3.068, 1.097, 20.088], [4.897, 0.459, 14.825], [9.625, 9.697, 19.474], [10.449, 7.629, 19.167], [9.151, 1.106, 23.676], [5.741, 10.135, 19.16], [4.273, 7.179, 16.275], [10.451, 6.351, 23.308], [2.718, 8.203, 20.142], [2.538, 4.603, 22.206], [5.202, 9.849, 23.303], [6.668, 2.854, 21.917], [1.423, 9.852, 21.921], [6.677, 4.47, 18.225], [2.927, 7.154, 17.836], [6.348, 4.598, 23.735], [10.494, 2.864, 17.069], [9.196, 2.857, 21.723], [5.2, 6.35, 23.311], [2.534, 1.103, 22.204], [3.947, 2.859, 21.725], [9.163, 6.217, 19.683], [7.789, 8.101, 22.205], [3.733, 3.017, 19.516], [1.419, 6.351, 21.914], [9.833, 0.551, 16.126], [10.287, 5.415, 14.365], [7.84, 7.656, 16.377], [9.38, 2.791, 19.628], [9.155, 4.609, 23.681], [3.951, 9.849, 21.719], [1.418, 2.852, 21.914], [10.381, 4.565, 19.253], [5.256, 7.651, 19.39], [2.631, 4.672, 20.103], [0.962, 5.804, 16.915], [1.124, 1.023, 17.36], [8.114, 8.169, 20.052], [10.45, 9.851, 23.31], [3.756, 6.424, 19.624], [1.099, 8.099, 23.731], [1.094, 1.103, 23.733], [5.2, 2.852, 23.31], [4.968, 4.797, 19.26], [1.098, 4.599, 23.731], [7.909, 4.432, 20.091], [3.907, 8.102, 23.673], [3.825, 9.804, 19.5], [10.449, 2.852, 23.308], [6.815, 8.17, 18.212], [0.41, 8.061, 16.002], [6.869, 1.055, 18.414], [6.674, 9.85, 21.911], [9.197, 6.354, 21.723], [3.119, 10.537, 17.644], [8.07, 2.773, 18.123], [5.651, 5.891, 16.924], [1.105, 7.735, 17.695], [8.777, 2.501, 15.738], [7.069, 5.939, 14.979], [1.051, 4.238, 17.78], [6.882, 1.25, 16.395], [9.32, 8.187, 13.927], [3.953, 10.083, 16.074], [6.893, 2.889, 12.01], [5.446, 7.208, 14.537], [7.643, 6.253, 18.448], [5.486, 2.497, 18.595], [2.824, 3.457, 14.301], [5.373, 4.493, 14.437], [0.702, 9.639, 18.124], [8.407, 3.939, 13.592], [3.712, 7.823, 13.092], [8.059, 1.086, 20.087], [3.734, 5.283, 12.548], [1.035, 6.517, 15.092]]}, "run_times": ["melt and quench of 2 cells with the learned potential PET-MAD, 64 runs (166 atoms): 2,570 to 5,156 s each on 4 vCPUs (AMD EPYC, Intel Xeon).", "r²SCAN relaxation, 128 runs (166 atoms): 388 to 4,850 s each on 16 vCPUs (AMD EPYC, Intel Xeon).", "HSE06 single point, 4 runs (166 atoms): 879 to 1,239 s each on 16 vCPUs (AMD EPYC, Intel Xeon)."]}